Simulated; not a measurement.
{"formula": "CeCr4Al8", "space_group": "I4/mmm", "property": "magnetic moments under pressure", "method": {"name": "r²SCAN, from cells of slightly less and more volume with the shape and atoms relaxed, at 0 K", "program": "dft", "known_error": "In our tests of r²SCAN on three strongly magnetic metals, the net moment's fall with pressure was within 12% of the measured one in two of them, but three times too small in YFe₂, and in 29 crystals whose d ln m/d ln V was 1 or more, another meta-GGA found no magnetic order in half, and typically differed by a factor of two in the rest."}, "notes": ["The remaining notes are on the crystal's structure and ground state.", "r²SCAN leaves the 4f electron of trivalent Ce at the Fermi level, which can make an insulator a metal. A partly filled 4f shell has several states in r²SCAN, and a calculation can end in one that is up to 0.1 eV per atom above the lowest. r²SCAN puts the magnetic metals Cr, Fe and Co too low in energy beside many of their compounds, so one that has been made can seem unstable, most of all where that element is among its competing phases.", "r²SCAN can give a metal moments that are too large, or that the real one lacks, and can choose the wrong order."], "caution": "The crystal's structure or ground state is in some doubt; see the notes after the results.", "structure": {"cell": {"a": 9.099, "c": 5.206}, "sites": [["Ce", "2a", 0, 0, 0], ["Cr", "8f", 0.25, 0.25, 0.25], ["Al", "8i", 0.3508, 0, 0], ["Al", "8j", 0.2739, 0.5, 0]], "relaxed_in": "r²SCAN", "starting_structure": "a calculated one from the Materials Project"}, "values": {"log_moment_slope_with_log_volume": 1.04, "hydrostatic_bulk_modulus_GPa": 88.8}, "ground_state": {"method": "r²SCAN", "program": "dft", "energy_above_hull_meV_per_atom": 5, "magnetic_order": "antiferromagnetic"}, "notes_on_the_results": {"notes": ["With 2% less and more volume (steps of 0.02 in ln V), and the shape and atoms relaxed, in the same magnetic order, the pressure changes by +1.84 and −1.71 GPa, which is a bulk modulus of 88.8 GPa. Each 1% of volume changes a by 0.31% and c by 0.39%.", "The integral of the spin density's size, which is 1.24 μB per atom, changes by −2.14% when squeezed and by +2.02% when stretched, so d ln m/d ln V is 1.04.", "The remaining notes are on the crystal's structure and ground state.", "In its magnetic order, a distortion shifts atoms by up to 0.03 Å, which is averaged out in the structure that is given."]}, "run_times": {"this_property": ["r²SCAN relaxation in a fixed cell, 7 runs (26 atoms, 250 k-points, spin-polarised): from 2.9 min (4 steps) to 7.1 min (5 steps) on 16 vCPUs (AMD EPYC), summing to 36 min."]}}